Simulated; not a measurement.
{"formula": "Li(H2SeO3)(HSeO3)", "space_group": "Pc", "property": "relaxed structure and ground state", "method": {"name": "r²SCAN+rVV10", "program": "dft", "in_general": "The crystal is relaxed with density functional theory in a plane-wave PAW code, using r²SCAN+rVV10, with spin. That is r²SCAN, a meta-GGA functional, with the nonlocal rVV10 term for dispersion forces. DFT starts from a learned potential's guess (PET-MAD or PET-OMat) where that lies near the starting structure, and from the starting structure too where the guess goes far. A few collinear magnetic orders are tried wherever a moment survives, and the relaxation keeps the starting symmetry unless such an order lowers it. All this is at 0 K, for perfectly ordered crystals, without zero-point energy, spin–orbit coupling or a Hubbard U."}, "structure": {"cell": {"a": 5.388, "b": 7.812, "c": 7.058, "beta": 122.49}, "sites": [["Li", "2a", 0, 0.2423, 0], ["H", "2a", 0.0126, 0.3932, 0.6073], ["H", "2a", 0.5032, 0.228, 0.5561], ["H", "2a", 0.9037, 0.1466, 0.3314], ["Se", "2a", 0.3346, 0.0992, 0.7758], ["Se", "2a", 0.614, 0.3966, 0.2257], ["O", "2a", 0.0746, 0.0235, 0.5221], ["O", "2a", 0.1791, 0.2764, 0.8058], ["O", "2a", 0.4126, 0.2933, 0.3012], ["O", "2a", 0.5863, 0.2005, 0.7174], ["O", "2a", 0.8068, 0.2276, 0.1942], ["O", "2a", 0.9048, 0.4827, 0.4801]], "relaxed_in": "r²SCAN+rVV10", "starting_structure": "a measured one, of the deuterated compound, from the Crystallography Open Database", "before_relaxation": {"space_group": "Pc", "cell": {"a": 5.447, "b": 7.903, "c": 7.148, "beta": 122.41}, "sites": [["Li", "2a", 0, 0.2433, 0], ["H", "2a", 0.0133, 0.3876, 0.6077], ["H", "2a", 0.4988, 0.2275, 0.5542], ["H", "2a", 0.9005, 0.1484, 0.3247], ["Se", "2a", 0.3295, 0.1008, 0.7674], ["Se", "2a", 0.6189, 0.3946, 0.2291], ["O", "2a", 0.0779, 0.0248, 0.519], ["O", "2a", 0.1717, 0.2737, 0.7975], ["O", "2a", 0.4168, 0.2912, 0.299], ["O", "2a", 0.5755, 0.2012, 0.7121], ["O", "2a", 0.8042, 0.2299, 0.1921], ["O", "2a", 0.9005, 0.4781, 0.4757]]}}, "values": {"volume_Å3_per_atom": 10.44, "density_g_per_cm3": 3.5, "formation_energy_eV_per_atom": -1.139, "cohesive_energy_eV_per_atom": 3.73, "band_gap_eV": 4.78, "least_direct_gap_eV": 4.88, "magnetic_order": "none"}, "measured": ["Measured at an unlisted temperature: a = 5.447 Å, b = 7.903 Å, c = 7.148 Å and β = 122.41° (Liminga and Tellgren, Acta Crystallographica B 38, 1551, 1982; COD 2107041). That crystal had deuterium in place of hydrogen. The relaxed volume is 3.5% smaller. In the measured cell, the relaxed fractional coordinates put every atom within 0.05 Å of its measured place."], "notes_on_the_results": {"notes": ["Relaxed Li(H₂SeO₃)(HSeO₃): space group Pc, 24 atoms in the primitive cell, 10.44 Å³ per atom, 3.50 g/cm³", "Neighbours: Li has 6 O at 2.07 to 2.20 Å [LiO₆ octahedron, angles 85 to 93°]. H1, H2 and H3 have 1 O at 1.00 to 1.04 Å, and face 1 O at 1.50 to 1.67 Å (O–H···O 171 to 175°). Se1 and Se2 have 3 O at 1.65 to 1.80 Å [SeO₃ trigonal pyramid]. O1 and O2 have 1 H at 1.50 Å on another atom, 1 Se at 1.68 to 1.69 Å and 1 Li at 2.07 to 2.11 Å. O3 has 1 Se at 1.65 Å and 1 Li at 2.13 Å. O4, O5 and O6 have 1 H at 1.00 to 1.04 Å, 1 Se at 1.76 to 1.80 Å and 1 Li at 2.07 to 2.20 Å.", "Formation energy: −1.139 eV per atom, from bcc Li (space group Im-3m), H₂ molecules, trigonal Se (space group P3_121) and O₂ molecules.", "Magnetism: no moments survive from a start with parallel spins.", "Band gap (r²SCAN+rVV10): 4.78 eV, indirect, from the zone-boundary point k = (0.5, 0, 0) to the zone-boundary point k = (0.5, 0.5, 0). The least direct gap is 4.88 eV, at a point near k = (0.5, 0.31, 0). Here k is in the reciprocal axes of the conventional cell."]}, "run_times": {"this_calculation": ["The learned potential PET-MAD, first guess at the structure, which DFT may not use (24 atoms): 11 s on 4 vCPUs (Intel Xeon).", "r²SCAN+rVV10 single point, 2 runs (24 atoms): 7 s (40 k-points, spin-polarised) and 15 s (144 k-points) on 16 vCPUs (AMD EPYC).", "r²SCAN+rVV10 relaxation (24 atoms, 40 k-points, 9 steps): 19 s on 16 vCPUs (Intel Xeon).", "r²SCAN+rVV10 single point with band energies, 3 runs (24 atoms, 40 k-points): from 11 s (bands at 35 k-points) to 19 s (bands at 96 k-points) on 16 vCPUs, summing to 45 s.", "Together these used 24 vCPU-minutes."]}}